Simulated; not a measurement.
{"formula": "HfCoRu2B", "space_group": "P4/mmm", "property": "Mössbauer parameters", "of": {"nucleus": "99Ru"}, "method": {"name": "r²SCAN", "program": "dft", "known_error": "In our tests its isomer shifts missed 11 measured ones by 0.06 mm/s on average, of a range of 1.9."}, "notes": ["The parameters are for atoms at rest. Velocities are for the γ ray of 89.4 keV. The coupling is eQVzz, for the excited level's tabulated quadrupole moment Q of +231 mb (Stone, IAEA, INDC(NDS)-0833, 2021).", "The hyperfine field rests on the calculated magnetic order, leaves out its orbital and dipolar parts, which can be as large, and isn't given as a value. In our tests on two oxides, with parallel spins, it was 0.9 and 2.9 times the measured one.", "The isomer shift is against Ru metal, from the density at the nucleus by a straight line that is fitted to the measured shifts of 11 sites. Four of those are complex ions, which we calculated in salts of our own choice. We haven't compared this nucleus's calculated couplings with measured ones.", "Spin–orbit coupling is left out, which can move the gradients at and beside Hf. In our tests it moved some heavy elements' by next to nothing, and Bi's in Bi₂Se₃ by over half.", "The gradients are those of the magnetic state, whose order, uneven filling of the orbitals or slight distortion can give a site a gradient or an asymmetry that the structure's symmetry forbids.", "Where the asymmetry is near 1, the signs and Vzz's axis say little.", "The remaining notes are on the crystal's structure and ground state.", "r²SCAN puts the magnetic metals Cr, Fe and Co too low in energy beside many of their compounds, so one that has been made can seem unstable, most of all where that element is among its competing phases."], "caution": "The crystal's structure or ground state is in some doubt; see the notes after the results.", "structure": {"cell": {"a": 4.114, "c": 3.846}, "sites": [["Hf", "1a", 0, 0, 0], ["Co", "1c", 0.5, 0.5, 0], ["Ru", "2e", 0, 0.5, 0.5], ["B", "1d", 0.5, 0.5, 0.5]], "relaxed_in": "r²SCAN", "starting_structure": "a calculated one from the Alexandria database"}, "values": {"sites": {"Ru": {"isomer_shift_mm_per_s": -0.19, "quadrupole_coupling_mm_per_s": -0.64, "Vzz_1e21_V_per_m2": -8.22, "asymmetry": 0.96, "Vzz_axis": "at right angles to c (towards a neighbouring B)", "contact_hyperfine_field_T": null}}}, "ground_state": {"method": "r²SCAN", "program": "dft", "energy_above_hull_meV_per_atom": 55, "magnetic_order": "antiferromagnetic"}, "notes_on_the_results": {"notes": ["At Ru the calculation gives a contact hyperfine field of zero.", "By Löwdin's projections, Ru's d orbitals hold 7.37 electrons, and dxy + dx²−y² − (dxz + dyz)/2 − dz² is +0.27, with z along the axis of Vzz. These counts move charge from anions to cations, so they compare only between sites with like neighbours, and to about 0.03 electron. A positive imbalance makes Vzz more positive, but uneven p orbitals, which aren't counted, often outweigh it.", "The remaining notes are on the crystal's structure and ground state.", "Only some starts reach its moments, and DFT often gives such a metal moments that the real one lacks, so this one's may not be real."]}, "run_times": {"this_property": ["r²SCAN single point with electric field gradients, 2 runs (10 atoms, spin-polarised): 44 s (1,408 k-points) and 1.8 min (2,940 k-points) on 16 vCPUs (AMD EPYC).", "r²SCAN single point (10 atoms, 648 k-points, spin-polarised): 1.8 min on 4 vCPUs (AMD EPYC).", "Together these used 48 vCPU-minutes."]}}